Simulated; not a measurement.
{"film": "amorphous In–Ga–Zn oxide (In:Ga:Zn = 4:1:1)", "defect": "an oxygen vacancy", "method": "Plane-wave PAW DFT in VASP 6.6.1, with the potentials In_d, Ga_d_GW, Zn, O and H, at 450 eV, in a periodic amorphous cell of about 72 metal atoms, made self-consistent at the one k-point (¼, ¼, ¼). Each run begins with a rough one in PBEsol, which in a charged cell gives a BRMIX warning, as it starts from neutral atoms. Every run is a single point at a structure that r²SCAN relaxed in our DFT code, in a cell that a learned potential had quenched. A defect's structure is a minimum from a search about one site. It needn't be the lowest there, nor its charge the stable one. The cell has one defect for about 100 O, and a uniform background cancels any charge. Its O are matched to the perfect film's by the least movement, which also names any vacant site, and a distance from the defect is from the nearest of that site and its H. r²SCAN and LAK are meta-GGAs, and HSE06 is a screened hybrid. A quadrupole coupling, as NMR sees it, is C_Q = eQV_zz/h, where V_zz is the largest principal value in size of the electric field gradient at the nucleus, with the atoms at rest and no spin. η is that tensor's asymmetry, from 0 to 1, and near 1 the sign of C_Q means little. Q is 2.85783 for ²H, −25.58 for ¹⁷O, 772 for ¹¹⁵In, 107 for ⁷¹Ga and 122 for ⁶⁷Zn, in mb (Pyykkö, Mol. Phys. 116, 1328, 2018), the last good to 8%. The cores are frozen, so their polarisation is left out. The atoms described are any H, any hydroxyl's O, the nearest metal to any H on metal and, where electrons are trapped, the nearby metal or pair of metals whose spheres gain most s electrons in r²SCAN. Beside an H, those must also match the metals that hold the electrons in our DFT code. If that leaves no O or no metal, the most changed one is added, which is that within 4 Å whose 1s level the defect moves most, up or down. In, Ga and Zn count as bonded to O within 2.65, 2.35 and 2.5 Å, and to H within 2.45, 2.2 and 2.25, and H to O within 1.3.", "film's_making": "The film is modelled by 7 cubic, periodic and stoichiometric cells of 174 atoms, with no surface and no hydrogen of their own. A learned potential cooled each from a melt, at 10 K/ps from 1,900 to 700 K, at no pressure. 1 more of this film's cells was dropped for beginning to crystallise. r²SCAN relaxed the cells to zero pressure, though a cube keeps a shear stress of about 1 GPa, and aged them: it put a vacancy (neutral, and +2) or a proton at each O, or a hydride beside each metal atom, relaxed, undid that and relaxed again, and kept any form that was over 0.04 eV lower with no O–O or metal–metal bond. A wider search can still find lower ones. A sputtered or ALD film isn't made so, and its structure may differ.", "known_errors": "Against PySCF's r²SCAN with all electrons in 11 small molecules, the gradients at In, Ga and Zn were on average 10 to 12% too small with the usual potentials, and 2 to 4% with semicore ones, which free the next s and p shells. With either they were about 4% too small at O, and 3% too large at H. In four cells of amorphous InGaZnO₄, semicore potentials raised In's by 10%, Ga's by 9% and Zn's by 4%. No value here is corrected for that. In five defects' cells with the usual potentials, a cutoff of 600 eV or four k-points moved an element's in r²SCAN by under 1% on average. No larger cell was tried, and no second code has repeated a film.", "lab_check": "Against seven measured couplings of Zn, Ga and O in crystalline oxides and hydroxides, r²SCAN's median miss was 20%, which misses our bar of 15%, LAK's 20% and HSE06's 18%. r²SCAN's were 20 to 26% too small at three Ga, 43% at the one Zn, and up to 17% too large at three O. With semicore potentials, which we tried afterwards, its median miss was 18%. We found none at In or H, or in a film.", "series": "Quadrupole couplings: oxygen vacancies in amorphous In–Ga–Zn oxide (In:Ga:Zn = 4:1:1)", "cell": {"name": "cell 2, site 136, from a later search", "atoms_with_no_defect": "In48 Ga12 Zn12 O102", "side_Å": 13.23, "film's_density_g/cm³": 6.37}, "charge": "+2", "metals_about_the_vacant_site_in_the_perfect_film": "In4", "atoms_within_4_Å_of_the_defect_or_described_below,_by_their_numbers_in_this_cell,_xyz_in_Å": "the vacant site: 0.00 0.00 0.00; O 114: 0.60 -1.36 0.78; O 131: -1.10 0.54 -1.22; In 31: -1.16 -1.43 -0.68; In 35: 0.49 2.25 -0.21; O 126: 1.58 1.11 1.34; In 27: 2.45 -0.27 -0.10; In 8: 0.32 -0.09 2.53; O 162: 1.89 1.14 -1.60; O 135: -1.27 2.26 0.85; In 41: 0.09 1.07 -2.96; In 30: -2.78 1.73 -0.65; O 156: -0.09 -3.10 -1.25; O 140: -2.70 -1.99 0.74; O 138: 0.40 -0.93 -3.30; O 98: -0.19 3.00 -2.09; O 99: 2.84 -1.81 -1.57; In 44: 0.69 -3.61 0.66; Zn 68: 1.31 -2.57 -2.63; O 167: -2.61 -1.99 -2.23", "about_this_form": ["The film doesn't go back once this defect is undone, so its changes include a lasting rearrangement."], "nuclei": [{"nucleus": "¹⁷O of atom 114", "is": "the most changed O within 4 Å", "neighbours_(and_how_many_O_each_metal_has)": "In at 2.19 Å (5 O), In at 2.25 Å (5 O), In at 2.29 Å (5 O), In at 2.32 Å (6 O)", "from_the_defect_Å": 1.68, "in_the_perfect_film": "In at 2.10 Å (5 O), In at 2.12 Å (6 O), In at 2.16 Å (6 O), In at 2.24 Å (6 O)", "moved_from_there_Å": 1.03, "in_the_perfect_film_in_r²SCAN": {"C_Q_MHz": -1.96, "η": 0.36}, "C_Q_MHz": {"r²SCAN": -0.98, "LAK": -0.89, "HSE06": -1.06}, "η": {"r²SCAN": 0.62, "LAK": 0.68, "HSE06": 0.54}}, {"nucleus": "¹¹⁵In of atom 31", "is": "the most changed metal within 4 Å", "neighbours": "O at 2.05, 2.07, 2.16, 2.19 and 2.29 Å; nearest metal In at 3.16 Å", "from_the_defect_Å": 1.97, "in_the_perfect_film": "O at 2.05, 2.13, 2.14, 2.14, 2.29 and 2.63 Å; nearest metal Ga at 3.08 Å", "moved_from_there_Å": 0.49, "in_the_perfect_film_in_r²SCAN": {"C_Q_MHz": 367, "η": 0.48}, "C_Q_MHz": {"r²SCAN": -220, "LAK": -219, "HSE06": -231}, "η": {"r²SCAN": 0.26, "LAK": 0.26, "HSE06": 0.28}}], "other_atoms_within_4_Å": {"columns": "the atom (and its neighbours), its distance from the defect in Å, C_Q in MHz in the perfect film in r²SCAN, the same here in r²SCAN, LAK and HSE06, and η here in r²SCAN", "rows": ["O 131 (In4, was In2Ga) 1.73 4.85 3.72 3.46 3.93 0.34", "In 35 (6 O) 2.31 -133 185 183 194 0.43", "O 126 (In4) 2.35 2.48 1.83 1.71 1.92 0.29", "In 27 (6 O) 2.47 199 300 298 313 0.47", "In 8 (5 O, was 6 O) 2.56 281 273 270 289 0.62", "O 162 (In3Ga) 2.73 3.45 3.84 3.60 4.05 0.64", "O 135 (In2Ga) 2.73 3.84 2.95 2.71 3.13 0.41", "In 41 (5 O) 3.15 339 347 344 367 0.45", "In 30 (5 O, was 4 O) 3.33 -129 -168 -168 -177 0.23", "O 156 (In3Zn) 3.34 1.79 1.14 1.02 1.31 0.84", "O 140 (In4) 3.43 -1.57 -2.84 -2.67 -3.00 0.61", "O 138 (InZn2, was In2Zn2) 3.46 -3.19 4.80 4.39 5.00 0.48", "O 98 (In3) 3.66 3.33 2.57 2.34 2.72 0.67", "O 99 (In2GaZn) 3.72 -1.91 -1.48 -1.38 -1.57 0.44", "In 44 (5 O) 3.73 -140 -78 -78 -82 0.21", "Zn 68 (5 O, was 6 O) 3.91 13.9 9.2 9.4 9.2 0.86", "O 167 (In3Ga) 3.97 -1.98 3.99 3.82 4.10 0.41"]}, "run_times": ["r²SCAN ground state, with core levels and field gradients, in VASP, 2 runs (173 to 174 atoms): 924 to 928 s each on 16 vCPUs (AMD EPYC).", "LAK ground state, with core levels and field gradients, in VASP (173 atoms): 750 s on 16 vCPUs (Intel Xeon).", "HSE06 ground state, with core levels and field gradients, in VASP (173 atoms): 2,423 s on 16 vCPUs (Intel Xeon)."]}